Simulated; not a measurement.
{"formula": "K2CdZnCl6", "space_group": "R-3", "property": "band gap", "method": {"name": "HSE06, without phonons or spin–orbit coupling, but for the values that name the coupling", "program": "dft", "known_error": "In our tests on 31 oxides and halides of Zn, Cd, Ga, In, Ge, Sn or Sb, HSE06's gap was nearly always narrower than the measured one, by 0.55 eV on average."}, "structure": {"cell": {"a": 7.104, "c": 16.903}, "sites": [["K", "6c", 0, 0, 0.2521], ["Cd", "3a", 0, 0, 0], ["Zn", "3b", 0, 0, 0.5], ["Cl", "18f", 0.0126, 0.4424, 0.2483]], "relaxed_in": "r²SCAN+rVV10", "starting_structure": "a calculated one from the Alexandria database"}, "values": {"band_gap_eV": 3.74, "gap_type": "direct", "valence_top_at": "Γ", "conduction_bottom_at": "Γ", "least_direct_gap_eV": 3.74, "band_gap_with_spin_orbit_eV": 3.73}, "ground_state": {"method": "r²SCAN+rVV10", "program": "dft", "energy_above_hull_meV_per_atom": 39, "band_gap_eV": 2.97, "magnetic_order": "none"}, "notes_on_the_results": {"notes": ["The gap with spin–orbit coupling is HSE06's, less the 0.01 eV that the coupling takes from the gap in r²SCAN on this structure."]}, "run_times": {"this_property": ["HSE06 single point with band energies (10 atoms, 50 k-points, bands at 2 k-points): 27 s on 16 vCPUs (Intel Xeon).", "r²SCAN single point, 2 runs (10 atoms): 8 s (50 k-points) and 17 s (162 k-points) on 4 vCPUs (Intel Xeon).", "r²SCAN single point with band energies, 2 runs (10 atoms, 50 k-points): 8 s (bands at 40 k-points) and 8 s (bands at 3 k-points) on 4 vCPUs (Intel Xeon).", "r²SCAN+SOC single point with band energies (10 atoms, 50 k-points, with a search for the band edges over many further k-points): 32 s on 16 vCPUs (Intel Xeon).", "Together these used 18 vCPU-minutes.", "Of these, the runs added for a study of the band edges with spin–orbit coupling (methods run: r²SCAN, r²SCAN+SOC) used 11 vCPU-minutes.", "A calculation may also rest on runs that weren't added for it."]}}